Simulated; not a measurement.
{"formula": "ZrNb3S6", "space_group": "P6_322", "property": "orbital make-up of the electronic states", "method": {"name": "r²SCAN, with Löwdin's projections of the states", "program": "our DFT code", "known_error": "In our tests on 61 crystals, our DFT code and VASP agreed within 0.05 eV on a centre and 1 point on a share nine times in ten, but another choice of orbitals often changes a share by 10 to 60% of itself, and typically moves a centre by 0.1 eV, or by 0.3 for an early metal's d and 0.7 for a metal's p."}, "notes": ["Our DFT code projects the states on free atoms' orbitals, made orthogonal by Löwdin's method, and our own script averages over energy, so counts and shares are approximate.", "A shell's centre is the mean energy of the middle 80% of its filled states, over all its element's atoms, and its marks are the means around their 10% and 90% points. Its count includes its share of the bonds, so a formally empty shell has one too.", "Energies are from the Fermi level, and states are counted down to −17 eV. A shell may have gaps between its marks, so its centre is a mean and needn't be a level. Weight in a distant band can pull a mark far out, and the centre too.", "Densities of states are of both spins, and are converged to about 5%, except beside narrow peaks and in dips. Those at the Fermi level are averaged over about 0.1 eV, so beside a steep edge they take in its tail.", "The rest of the states lies in shells that aren't named, such as most elements' outer s, or in no orbital, as between the atoms. Most metals' empty p shells aren't projected on, so their neighbours' counts and shares take in part of that weight.", "The remaining notes are on the crystal's structure and ground state.", "r²SCAN can give a metal moments that are too large, or that the real one lacks, and can choose the wrong order."], "caution": "The crystal's structure or ground state is in some doubt; see the notes after the results.", "values": {"filled_shells": {"Zr 4d": {"electrons_per_atom": 2.8, "centre_eV": null, "lower_mark_eV": null, "upper_mark_eV": -0.2}, "Nb 4d": {"electrons_per_atom": 4.2, "centre_eV": null, "lower_mark_eV": null, "upper_mark_eV": -1.2}, "S 3p": {"electrons_per_atom": 4.5, "centre_eV": -4.82, "lower_mark_eV": -6.7, "upper_mark_eV": -3.1}}, "states_at_the_fermi_level_per_eV_per_atom": 0.088, "mean_states_per_eV_per_atom_in_ranges_from_the_fermi_level": {"−1.5 to 0 eV": 0.25, "−0.3 to 0 eV": 0.24, "0 to 0.3 eV": 0.26, "0 to 1.5 eV": 0.58}, "shares_at_the_fermi_level_percent": {"Zr 4d": 58, "Nb 4d": 26, "S 3p": 9, "the rest": 7}, "states_at_the_fermi_level_per_eV_per_atom_of_its_element": {"Zr 4d": 0.51, "Nb 4d": 0.077, "S 3p": 0.013}}, "structure": {"cell": {"a": 5.808, "c": 13.135}, "sites": [["Zr", "2c", "1/3", "2/3", 0.25], ["Nb", "2a", 0, 0, 0], ["Nb", "4f", "1/3", "2/3", 0.5012], ["S", "12i", 0.0007, 0.3323, 0.88]], "relaxed_in": "r²SCAN", "starting_structure": "a calculated one from the Open Quantum Materials Database"}, "ground_state": {"method": "r²SCAN", "program": "our DFT code", "energy_above_hull_meV_per_atom": 7, "magnetic_order": "ferromagnetic", "kind_of_order_is_decided_in_this_method": false}, "notes_on_the_results": {"notes": ["Part of Zr 4d lies far down, among the s bands, which pull its lower mark down to −10.4 eV, and can pull its centre too, which comes out at −3.78 eV, so neither is given as a value.", "Part of Nb 4d lies far down, among the s bands, which pull its lower mark down to −9.7 eV, and can pull its centre too, which comes out at −3.82 eV, so neither is given as a value.", "Within 1.5 eV of the Fermi level the density of states, per eV and atom and averaged over about 0.1 eV, is highest (0.89) at +1.30 eV. Within 1.5 eV of the Fermi level it is lowest (0.024) at −0.55 eV.", "The remaining notes are on the crystal's structure and ground state.", "The magnetic order is undecided, since the lowest states are too close to rank with confidence.", "The ground state's bands, in r²SCAN, touch or overlap only slightly, and that functional can close a real gap."]}, "run_times": {"this_property": ["Our DFT code, r²SCAN single point with density of states (20 atoms, 240 k-points, 5,780-point k-mesh for the density of states, spin-polarised): 16 min on 16 vCPUs (Intel Xeon)."]}}